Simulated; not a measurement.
{"formula": "Ca2Ir2Ge2C", "space_group": "C2/m", "property": "Mössbauer parameters", "of": {"nucleus": "193Ir"}, "method": {"name": "r²SCAN", "program": "dft", "known_error": "These runs use's own PAW data, which differ from the ground state's."}, "notes": ["Spin–orbit coupling is left out, which can move the gradients at and beside Ir. In our tests it moved some heavy elements' by next to nothing, and Bi's in Bi₂Se₃ by over half."], "values": {"sites": {"Ir": {"isomer_shift_mm_per_s": 0.64, "quadrupole_splitting_mm_per_s": -1.13, "Vzz_1e21_V_per_m2": -6.64, "asymmetry": 0.8, "Vzz_axis": "at 16° to its shortest bond (to C)"}}}, "structure": {"cell": {"a": 11.197, "b": 4.129, "c": 7.087, "beta": 128.95}, "sites": [["Ca", "4i", 0.4354, 0, 0.7042], ["Ir", "4i", 0.1929, 0, 0.0825], ["Ge", "4i", 0.156, 0, 0.6976], ["C", "2a", 0, 0, 0]], "relaxed_in": "r²SCAN", "starting_structure": "a calculated one from the Alexandria database"}, "ground_state": {"method": "r²SCAN", "program": "dft", "energy_above_hull_meV_per_atom": 13, "magnetic_order": "none"}, "notes_on_the_results": {"notes": ["The parameters are for atoms at rest. Velocities are for the γ ray of 73 keV. The splitting has the sign of eQVzz, for the ground level's tabulated quadrupole moment Q of +751 mb (Stone, IAEA, INDC(NDS)-0833, 2021).", "By Löwdin's projections in the DFT code, Ir's d orbitals hold 7.88 electrons, and dxy + dx²−y² − (dxz + dyz)/2 − dz² is +0.27, with z along the axis of Vzz. These counts move charge from anions to cations, so they compare only between sites with like neighbours, and to about 0.03 electron. A positive imbalance makes Vzz more positive, but uneven p orbitals, which aren't counted, often outweigh it.", "The isomer shift is against Ir metal, from the density at the nucleus by a straight line that is fitted to the measured shifts of 7 sites. So few sites make the known error itself unsure, and five of them are complex ions, which we calculated in salts of our own choice."]}, "run_times": {"this_property": ["r²SCAN single point with electric field gradients (7 atoms, 3,200 k-points): 38 s on 16 vCPUs (Intel Xeon).", "r²SCAN single point with electric field gradients on a coarser k-mesh as a check (7 atoms, 1,728 k-points): 2.1 min on 4 vCPUs (Intel Xeon).", "r²SCAN single point (7 atoms, 720 k-points): 11 s on 16 vCPUs (AMD EPYC).", "Together these used 22 vCPU-minutes."]}}